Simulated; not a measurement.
{"formula": "Mn4Co8GeSi3", "space_group": "R-3m", "property": "magnetocrystalline anisotropy and orbital moments", "method": {"name": "r²SCAN with spin–orbit coupling, in the projected form, by second variation, summed by tetrahedra", "program": "dft", "known_error": "On 20 ferromagnetic metals in our tests, given their measured structures and orders, it had the measured easy direction for 16 and the anisotropy constant within a factor of two for 10, but another order can reverse its sign. r²SCAN has no unique form for spins that can tilt. On 60 random magnets with small cells, in the DFT code but with smearing, older PAW data and coarser k-meshes, the spin–orbit part in its multicollinear form, which we trust less, differed from the projected form's by a median of 21%, and had the other sign for 6. In the projected form, second variation came within 10% of self-consistent runs for 56 of the 58 of those that had both."}, "notes": ["The anisotropy is for 0 K, and includes the dipolar energy. We haven't tested the orbital moments against measurements.", "An element's sites are numbered as they come in the structure.", "The remaining notes are on the crystal's structure and ground state.", "r²SCAN puts the magnetic metals Cr, Fe and Co too low in energy beside many of their compounds, so one that has been made can seem unstable, most of all where that element is among its competing phases.", "r²SCAN can give a metal moments that are too large, or that the real one lacks, and can choose the wrong order."], "caution": "Some of these results are doubtful; see the notes after them.", "values": {"anisotropy_constant_MJ_per_m3": 0.0075, "anisotropy_energy_meV_per_magnetic_atom": 0.0007, "easy_axis": "c", "direction_is_clear_of_the_k_point_error": false, "spin_magnetisation_T": 1.32, "orbital_moments_μB": {"spins along c": {"Mn1": 0.015, "Mn2": 0.016, "Co1": 0.023, "Co2": 0.023, "Co3": 0.023, "Co4": 0.023}, "spins along a": {"Mn1": 0.015, "Mn2": 0.016, "Co1": 0.023, "Co2": 0.022, "Co3": 0.023, "Co4": 0.023}}}, "structure": {"cell": {"a": 3.966, "c": 38.876}, "sites": [["Mn", "6c", 0, 0, 0.1254], ["Mn", "6c", 0, 0, 0.3757], ["Co", "6c", 0, 0, 0.0638], ["Co", "6c", 0, 0, 0.1874], ["Co", "6c", 0, 0, 0.3116], ["Co", "6c", 0, 0, 0.438], ["Ge", "3a", 0, 0, 0], ["Si", "3b", 0, 0, 0.5], ["Si", "6c", 0, 0, 0.2495]], "relaxed_in": "r²SCAN", "starting_structure": "a guess, made by putting other elements into another crystal's structure, and relaxing or resizing it with learned potentials"}, "ground_state": {"method": "r²SCAN", "program": "dft", "energy_above_hull_meV_per_atom": 1, "magnetic_order": "ferromagnetic"}, "notes_on_the_results": {"notes": ["Spin–orbit coupling is added to the collinear state by second variation. In r²SCAN the spin moments within atomic spheres are Mn1 3.06, Mn2 3.13, Co1 1.08, Co2 1.08, Co3 1.07, Co4 1.08, Ge −0.04, Si1 −0.07, Si2 −0.07 μB. The magnetic atoms are taken to be those of Mn1, Mn2, Co1, Co2, Co3 and Co4.", "The easy axis comes out as c. Spins at right angles to it, along a, cost 0.0007 meV per magnetic atom more, so K = 0.0075 MJ/m³, to within about 0.0071 from the k-points and how they are summed. K is too near its error, so which direction is easier isn't settled.", "In meV per magnetic atom, the energy along a less that along c is made of +0.0006 from spin–orbit coupling in second variation with smearing, +0.0001 from removing the smearing and −0.0001 from the dipolar fields between the atoms (without a sample's shape). Half the change in each element's spin–orbit energy is Mn +0.0004, Co +0.0001, Ge +0.0001, Si +0.0000. That splits what two elements cause together equally between them, and would add up to the first part if second order were exact.", "Orbital moments are means over a site's atoms, projected on orthogonalised (Löwdin) atomic orbitals, in second variation, and positive where parallel to the atom's spin.", "The anisotropy field 2|K|/M would be 0.0143 T and the hardness 0.07, but no field, magnetic hardness or energy product is given as a value, since K's sign isn't settled.", "The dipolar part is summed over the spin density of the run without spin–orbit coupling. It leaves out each atom's field on itself, taking an atom to be all the points that lie nearest to it.", "In its projected form, r²SCAN sees the spin density only along the direction that is being tested, so a tilt of the spins away from that direction has no exchange field.", "The finest k-mesh has 2,048 points. The directions' energies are summed on it by tetrahedra, which have no smearing but converge more slowly with the k-mesh. The density, the spin and orbital moments and the elements' shares have a Gaussian smearing of 0.1 eV. The PAW data and the cutoff, of 561 eV, are the defaults of the DFT code."]}, "run_times": {"this_property": ["r²SCAN single point (16 atoms, 256 k-points, spin-polarised): 27 s on 4 vCPUs (Intel Xeon).", "NumPy and SciPy, dipolar sum over the spin density: 8 s on 4 vCPUs (Intel Xeon).", "r²SCAN single point with force-theorem magnetic anisotropy, continued from the converged state, 2 runs (16 atoms, 256 k-points, spin-polarised): 71 s and 4.2 min (2,048-point k-mesh for the non-self-consistent bands) on 4 vCPUs (Intel Xeon).", "Together these used 24 vCPU-minutes."]}}